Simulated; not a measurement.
{"material": "C2/m NbSb₂(20-1) on I4/mmm HfH₂(101)", "family": "joints between two conductors", "design": {"substrate": "HfH2", "film": "NbSb2", "fit": 1}, "method": "One abrupt interface between two stoichiometric slabs in vacuum, at 0 K, with the film strained to the substrate. Indices are on the axes of each space group's standard setting. Each crystal was relaxed beforehand in r²SCAN+rVV10 in VASP. The learned potential PET-MAD ranked its faces and endings, and with D3 chose the arrangement, and but for magnetic metals and some other magnets set the film's thinning and inner displacements and each slab's far face, which DFT holds as they are. r²SCAN+rVV10 in our DFT code (PAW, 480 eV, dipole correction) relaxed up to 6 Å on each side of the interface, and the same atoms of each slab alone, for up to three pairs of endings. The values are those of the pair with the highest work of separation less the cost of its two cuts, which is the potential's less what the bare slabs gain in DFT.", "check_against_measurements": {"summary": "The works were compared with published values for 30 pairs. The 6 pairs of solid elements, whose values rest on estimated surface energies, were 0.27 J/m² off (root mean square), but the 24 of a metal on a carbide, nitride or boride, mostly measured as liquid drops and then raised by 28% (the median by which the solid metals' calculated surface energies exceed their liquids' measured surface tensions), were 1.3 J/m² too high on average, and their differences hardly beat predicting none (1.15 against 1.26 J/m²). The work functions of 41 faces, nearly all of elements, were 0.31 eV off, and 0.11 eV too low on average. Works between other compounds, and the distance, are unchecked. About a fifth of the library was added after this comparison: most of its magnets, ordered alloys and semimetals, every crystal of over 24 atoms, and those with Pr, Nd or a noble gas.", "properties": {"work of separation": {"bar": "missed, with an error in a change of 1.18 J/m², against a bar of 0.45 and 1.44 for predicting no change", "least_change_taken_as_resolved": "1.45 J/m²"}, "contact potential": {"bar": "missed, with an error in a change of 0.41 eV, against a bar of 0.30 and 0.82 for predicting no change", "least_change_taken_as_resolved": "0.45 eV"}}}, "warnings": ["Nothing tests how far the two crystals would react in time, or whether this interface could be grown. Other faces, endings or oxygen contents can give very different values."], "caution": "Some of these results are doubtful; see the notes after them.", "substrate": {"formula": "HfH2", "space_group": "I4/mmm", "lattice_lengths_A": [3.45, 3.45, 4.309], "face": "(101)", "cells_in_the_ending": 1, "outer_planes_before_relaxing": "H, Hf at 0.7 Å, H at 1.3 Å, H at 2.7 Å", "on_the_relaxed_bare_face": "each element's outermost atom lies at a depth of 0.0 Å for H and 0.9 Å for Hf", "bare_work_function_eV": 3.8}, "film": {"formula": "NbSb2", "space_group": "C2/m", "lattice_lengths_A": [10.262, 3.658, 8.371], "face": "(20-1)", "cells_in_the_ending": 1, "outer_planes_before_relaxing": "Sb, Sb at 0.3 Å, Nb at 1.0 Å, Nb at 2.1 Å", "on_the_relaxed_bare_face": "each element's outermost atom lies at a depth of 0.0 Å for Sb and 0.9 Å for Nb", "note": "The lattice lengths are the unstrained crystal's, and the bare levels the strained film's.", "bare_work_function_eV": 4.9}, "fit": "4 cells of NbSb₂(20-1) on 11 of HfH₂(101), with [1-32] along [1-5-1], in 104.7 Å² and 204 atoms; the film is strained by +0.1% and −2.1% in the plane and +0.9% along its normal", "values": {"work_of_separation_J_per_m2": 1.63, "shortest_distance_across_A": 2.54, "contact_potential_eV": 1.09}, "standard_errors": {}, "definitions": {"work_of_separation_J_per_m2": "The energy to part the interface into two relaxed slabs, with the film still strained.", "shortest_distance_across_A": "The shortest distance between an atom of the substrate and one of the film.", "contact_potential_eV": "The film's work function less the substrate's, on the bare faces that join."}, "search": ["the learned potential PET-MAD, with D3's dispersion, relaxed 32 placings, and has a work of separation of 1.98 J/m² for this one", "HfH₂ ends, before relaxing and in one cell of its face, in H, Hf at 0.7 Å, H at 1.3 Å, H at 2.7 Å", "NbSb₂ ends, before relaxing and in one cell of its face, in Sb, Sb at 0.3 Å, Nb at 1.0 Å, Nb at 2.1 Å"], "other_endings": [], "bonding": "shortest distance across 2.54 Å (Sb–H, the film's atom first); contacts within 1.17 times their covalent radii and 0.7 Å of both atoms' shortest: Sb–Hf 15.3 per nm² at 2.82–3.32 Å, Nb–Hf 3.8 per nm² at 3.33–3.66 Å", "structure": {"cell_A": [[-2.23, -8.777, 0.0], [11.191, -2.926, 0.0], [0.0, 0.0, 38.4]], "symbols": "H Hf H H Hf H H Hf H H Hf H H Hf H H Hf H H Hf H H Hf H H Hf H H Hf H H Hf H H Hf H H Hf H H Hf H H Hf H H Hf H H Hf H H Hf H H Hf H H Hf H H Hf H H Hf H H Hf H H Hf H H Hf H H Hf H H Hf H H Hf H H Hf H H Hf H H Hf H H Hf H H Hf H H Hf H H Hf H H Hf H H Hf H H Hf H H Hf H H Hf H H Hf H H Hf H H Hf H H Hf H Sb Sb Nb Nb Sb Sb Sb Sb Nb Nb Sb Sb Sb Sb Nb Nb Sb Sb Sb Sb Nb Nb Sb Sb Sb Sb Nb Nb Sb Sb Sb Sb Nb Nb Sb Sb Sb Sb Nb Nb Sb Sb Sb Sb Nb Nb Sb Sb Sb Sb Nb Nb Sb Sb Sb Sb Nb Nb Sb Sb Sb Sb Nb Nb Sb Sb Sb Sb Nb Nb Sb Sb", "substrate_atoms": 132, "positions_from_the_learned_potential_A": [[2.01, -7.36, 6.84], [0.41, -6.37, 7.65], [3.45, -8.27, 8.34], [0.18, -6.22, 9.67], [3.24, -8.13, 10.4], [1.61, -7.11, 11.07], [3.07, -8.0, 12.44], [1.45, -6.97, 13.13], [-0.17, -5.98, 13.88], [1.35, -6.85, 15.19], [1.21, -8.81, 15.83], [2.8, -7.74, 16.41], [0.59, -4.44, 6.84], [10.18, -6.37, 7.65], [2.02, -5.34, 8.34], [9.95, -6.22, 9.67], [1.81, -5.2, 10.4], [0.19, -4.19, 11.07], [1.64, -5.09, 12.43], [-0.01, -4.09, 13.07], [9.59, -6.0, 13.77], [-0.14, -4.01, 15.1], [-0.28, -5.91, 16.01], [1.35, -4.74, 16.27], [5.27, -7.36, 6.84], [3.67, -6.37, 7.65], [6.7, -8.27, 8.34], [3.44, -6.22, 9.67], [6.49, -8.13, 10.4], [4.87, -7.11, 11.07], [6.31, -8.02, 12.44], [4.69, -7.0, 13.14], [3.09, -5.96, 13.88], [4.49, -6.9, 15.24], [4.41, -8.8, 15.96], [6.06, -7.82, 15.41], [3.84, -4.44, 6.84], [2.24, -3.44, 7.65], [5.28, -5.34, 8.34], [2.01, -3.3, 9.67], [5.06, -5.2, 10.4], [3.44, -4.19, 11.07], [4.91, -5.11, 12.44], [3.29, -4.09, 13.06], [1.67, -3.07, 13.64], [3.17, -3.95, 15.08], [2.97, -5.82, 16.0], [4.67, -4.91, 15.77], [2.42, -1.51, 6.84], [0.82, -0.52, 7.65], [3.85, -2.41, 8.34], [0.58, -0.37, 9.67], [3.64, -2.28, 10.4], [2.01, -1.26, 11.07], [3.49, -2.16, 12.41], [1.86, -1.12, 13.07], [0.26, -0.14, 13.86], [1.77, -1.0, 15.11], [1.55, -2.94, 15.61], [3.23, -1.99, 16.24], [-1.24, -7.36, 6.84], [8.35, -9.29, 7.65], [0.19, -8.27, 8.34], [8.12, -9.15, 9.67], [-0.02, -8.13, 10.4], [-1.64, -7.11, 11.07], [-0.17, -7.98, 12.43], [9.4, -9.94, 13.13], [7.75, -8.93, 13.77], [9.31, -9.91, 15.17], [0.17, -0.12, 16.02], [-0.37, -7.88, 16.45], [8.52, -7.36, 6.84], [6.92, -6.37, 7.65], [-1.23, -5.34, 8.34], [6.69, -6.22, 9.67], [9.74, -8.13, 10.4], [8.12, -7.11, 11.07], [9.55, -8.04, 12.43], [7.94, -7.0, 13.1], [6.33, -5.99, 13.91], [7.81, -6.9, 15.17], [7.64, -8.94, 15.78], [9.21, -7.88, 16.3], [7.1, -4.44, 6.84], [5.5, -3.44, 7.65], [8.53, -5.34, 8.34], [5.27, -3.3, 9.67], [8.32, -5.2, 10.4], [6.7, -4.19, 11.07], [8.17, -5.1, 12.43], [6.55, -4.11, 13.1], [4.94, -3.09, 13.74], [6.45, -4.07, 15.15], [6.23, -5.95, 16.13], [7.88, -4.94, 16.66], [5.67, -1.51, 6.84], [1.84, -9.29, 7.65], [7.11, -2.41, 8.34], [1.61, -9.15, 9.67], [6.89, -2.28, 10.4], [3.04, -10.04, 11.07], [6.72, -2.19, 12.42], [2.88, -9.91, 13.08], [1.28, -8.9, 13.78], [2.83, -9.8, 15.1], [4.85, -2.95, 15.74], [6.52, -2.04, 16.35], [10.35, -4.44, 6.84], [8.75, -3.44, 7.65], [0.6, -2.41, 8.34], [8.52, -3.3, 9.67], [0.38, -2.28, 10.4], [9.95, -4.19, 11.07], [0.23, -2.17, 12.41], [9.82, -4.07, 13.1], [8.19, -3.09, 13.75], [9.72, -4.02, 15.14], [9.44, -5.92, 15.84], [-0.06, -2.07, 16.32], [6.7, -10.29, 6.84], [5.1, -9.29, 7.65], [8.13, -11.19, 8.34], [4.86, -9.15, 9.67], [7.92, -11.05, 10.4], [6.29, -10.04, 11.07], [7.77, -10.94, 12.43], [6.11, -9.95, 13.07], [4.52, -8.92, 13.86], [5.97, -9.93, 15.12], [8.07, -3.07, 15.81], [7.43, -10.83, 16.36], [1.85, -2.31, 31.56], [3.45, -6.07, 31.29], [0.95, -4.87, 30.48], [4.33, -8.13, 29.35], [1.84, -6.97, 28.8], [2.33, -3.43, 28.42], [-0.1, -2.43, 26.44], [1.52, -6.21, 26.11], [2.38, -3.58, 25.48], [2.39, -8.26, 24.3], [3.25, -5.62, 23.66], [0.39, -3.55, 23.34], [2.42, -8.41, 21.33], [3.0, -4.92, 20.98], [0.51, -3.73, 20.47], [3.86, -6.96, 19.13], [1.32, -5.84, 18.52], [1.73, -2.19, 18.34], [9.69, -6.7, 31.56], [0.1, -7.54, 31.29], [8.79, -9.26, 30.48], [0.97, -9.59, 29.35], [-1.52, -8.43, 28.8], [-1.03, -4.89, 28.42], [7.74, -6.82, 26.44], [-1.84, -7.67, 26.11], [-0.97, -5.04, 25.48], [1.26, -0.94, 24.3], [-0.1, -7.08, 23.66], [8.22, -7.94, 23.34], [1.31, -1.09, 21.36], [-0.42, -6.33, 21.04], [8.28, -8.09, 20.42], [0.38, -8.4, 19.25], [9.14, -10.04, 18.41], [9.76, -6.62, 18.51], [6.33, -8.16, 31.56], [10.17, -3.15, 31.29], [5.43, -10.72, 30.48], [-0.15, -2.28, 29.35], [8.55, -4.04, 28.8], [6.81, -9.28, 28.42], [4.39, -8.28, 26.44], [8.23, -3.28, 26.11], [6.86, -9.43, 25.48], [9.1, -5.33, 24.3], [9.96, -2.7, 23.66], [4.87, -9.4, 23.34], [9.17, -5.47, 21.36], [7.41, -10.69, 21.03], [4.91, -9.53, 20.4], [10.5, -3.94, 19.26], [8.03, -2.81, 18.6], [6.34, -8.09, 18.26], [2.98, -9.63, 31.56], [6.81, -4.61, 31.29], [4.31, -3.41, 30.48], [7.68, -6.67, 29.35], [5.19, -5.5, 28.8], [5.68, -1.96, 28.42], [3.26, -0.97, 26.44], [4.88, -4.74, 26.11], [5.74, -2.11, 25.48], [5.74, -6.79, 24.3], [6.61, -4.16, 23.66], [3.74, -2.09, 23.34], [5.8, -6.91, 21.31], [6.27, -3.43, 20.96], [3.78, -2.28, 20.38], [7.2, -5.47, 19.16], [4.64, -4.33, 18.3], [2.79, -9.55, 18.31]], "relaxed_positions_A": [[2.01, -7.36, 6.84], [0.41, -6.37, 7.65], [3.45, -8.27, 8.34], [0.18, -6.22, 9.67], [3.24, -8.13, 10.4], [1.61, -7.11, 11.07], [3.02, -7.98, 12.44], [1.39, -6.94, 13.14], [-0.22, -5.95, 13.88], [1.3, -6.83, 15.19], [1.15, -8.79, 15.81], [2.75, -7.75, 16.39], [0.59, -4.44, 6.84], [10.18, -6.37, 7.65], [2.02, -5.34, 8.34], [9.95, -6.22, 9.67], [1.81, -5.2, 10.4], [0.19, -4.19, 11.07], [1.59, -5.06, 12.43], [-0.07, -4.06, 13.08], [9.53, -5.99, 13.79], [-0.15, -3.99, 15.12], [-0.31, -5.87, 16.05], [1.35, -4.72, 16.33], [5.27, -7.36, 6.84], [3.67, -6.37, 7.65], [6.7, -8.27, 8.34], [3.44, -6.22, 9.67], [6.49, -8.13, 10.4], [4.87, -7.11, 11.07], [6.27, -8.0, 12.44], [4.63, -6.96, 13.14], [3.05, -5.93, 13.86], [4.48, -6.9, 15.22], [4.35, -8.78, 15.95], [6.01, -7.83, 15.73], [3.84, -4.44, 6.84], [2.24, -3.44, 7.65], [5.28, -5.34, 8.34], [2.01, -3.3, 9.67], [5.06, -5.2, 10.4], [3.44, -4.19, 11.07], [4.87, -5.08, 12.45], [3.22, -4.05, 13.06], [1.61, -3.05, 13.64], [3.15, -3.96, 15.11], [2.93, -5.83, 16.01], [4.63, -4.92, 15.79], [2.42, -1.51, 6.84], [0.82, -0.52, 7.65], [3.85, -2.41, 8.34], [0.58, -0.37, 9.67], [3.64, -2.28, 10.4], [2.01, -1.26, 11.07], [3.45, -2.14, 12.41], [1.79, -1.09, 13.07], [0.2, -0.12, 13.86], [1.72, -0.97, 15.13], [1.55, -2.91, 15.63], [3.22, -1.96, 16.27], [-1.24, -7.36, 6.84], [8.35, -9.29, 7.65], [0.19, -8.27, 8.34], [8.12, -9.15, 9.67], [-0.02, -8.13, 10.4], [-1.64, -7.11, 11.07], [-0.2, -7.96, 12.43], [9.35, -9.91, 13.15], [7.71, -8.9, 13.77], [9.27, -9.88, 15.17], [0.13, -0.1, 16.05], [-0.4, -7.85, 16.45], [8.52, -7.36, 6.84], [6.92, -6.37, 7.65], [-1.23, -5.34, 8.34], [6.69, -6.22, 9.67], [9.74, -8.13, 10.4], [8.12, -7.11, 11.07], [9.51, -8.01, 12.44], [7.87, -6.96, 13.12], [6.27, -5.98, 13.9], [7.76, -6.9, 15.19], [7.59, -8.91, 15.79], [9.17, -7.86, 16.33], [7.1, -4.44, 6.84], [5.5, -3.44, 7.65], [8.53, -5.34, 8.34], [5.27, -3.3, 9.67], [8.32, -5.2, 10.4], [6.7, -4.19, 11.07], [8.14, -5.07, 12.44], [6.5, -4.09, 13.13], [4.89, -3.08, 13.75], [6.42, -4.07, 15.2], [6.16, -5.96, 16.17], [7.86, -4.94, 16.63], [5.67, -1.51, 6.84], [1.84, -9.29, 7.65], [7.11, -2.41, 8.34], [1.61, -9.15, 9.67], [6.89, -2.28, 10.4], [3.04, -10.04, 11.07], [6.69, -2.18, 12.42], [2.84, -9.89, 13.09], [1.23, -8.87, 13.77], [2.78, -9.8, 15.09], [4.81, -2.95, 15.76], [6.48, -2.03, 16.38], [10.35, -4.44, 6.84], [8.75, -3.44, 7.65], [0.6, -2.41, 8.34], [8.52, -3.3, 9.67], [0.38, -2.28, 10.4], [9.95, -4.19, 11.07], [0.19, -2.15, 12.41], [9.77, -4.06, 13.13], [8.15, -3.06, 13.76], [9.7, -4.0, 15.16], [9.42, -5.9, 15.87], [-0.06, -2.05, 16.35], [6.7, -10.29, 6.84], [5.1, -9.29, 7.65], [8.13, -11.19, 8.34], [4.86, -9.15, 9.67], [7.92, -11.05, 10.4], [6.29, -10.04, 11.07], [7.73, -10.92, 12.44], [6.06, -9.91, 13.09], [4.48, -8.89, 13.84], [5.94, -9.9, 15.14], [8.06, -3.04, 15.83], [7.41, -10.78, 16.39], [1.87, -2.31, 31.68], [3.47, -6.07, 31.41], [0.97, -4.87, 30.6], [4.34, -8.13, 29.47], [1.85, -6.97, 28.92], [2.35, -3.43, 28.54], [-0.08, -2.43, 26.55], [1.54, -6.21, 26.23], [2.4, -3.58, 25.6], [2.4, -8.26, 24.42], [3.27, -5.62, 23.78], [0.41, -3.55, 23.46], [2.44, -8.43, 21.43], [2.99, -4.95, 21.06], [0.52, -3.74, 20.55], [3.89, -6.97, 19.21], [1.34, -5.93, 18.56], [1.73, -2.23, 18.43], [9.71, -6.7, 31.68], [0.12, -7.54, 31.41], [8.8, -9.26, 30.6], [0.99, -9.59, 29.47], [-1.5, -8.43, 28.92], [-1.01, -4.89, 28.54], [7.76, -6.82, 26.55], [-1.82, -7.67, 26.23], [-0.95, -5.04, 25.6], [1.28, -0.94, 24.42], [-0.09, -7.08, 23.78], [8.24, -7.94, 23.46], [1.33, -1.12, 21.49], [-0.4, -6.35, 21.12], [8.32, -8.09, 20.52], [0.4, -8.45, 19.38], [9.15, -10.07, 18.48], [9.8, -6.65, 18.56], [6.35, -8.16, 31.68], [10.18, -3.15, 31.41], [5.45, -10.72, 30.6], [-0.14, -2.28, 29.47], [8.56, -4.04, 28.92], [6.83, -9.28, 28.54], [4.4, -8.28, 26.55], [8.25, -3.28, 26.23], [6.88, -9.43, 25.6], [9.12, -5.33, 24.42], [9.98, -2.7, 23.78], [4.89, -9.4, 23.46], [9.19, -5.48, 21.47], [7.43, -10.7, 21.12], [4.92, -9.55, 20.48], [10.5, -3.96, 19.34], [8.05, -2.8, 18.66], [6.4, -8.11, 18.37], [3.0, -9.63, 31.68], [6.83, -4.61, 31.41], [4.32, -3.41, 30.6], [7.7, -6.67, 29.47], [5.21, -5.5, 28.92], [5.7, -1.96, 28.54], [3.28, -0.97, 26.55], [4.89, -4.74, 26.23], [5.76, -2.11, 25.6], [5.76, -6.79, 24.42], [6.63, -4.16, 23.78], [3.76, -2.09, 23.46], [5.83, -6.93, 21.42], [6.28, -3.44, 21.05], [3.78, -2.3, 20.44], [7.24, -5.48, 19.28], [4.71, -4.35, 18.36], [2.77, -9.51, 18.36]], "largest_force_eV_per_A": 0.076}, "notes_on_the_results": {"warnings": ["NbSb₂ has few states at its Fermi level, which its faces, strain or doping can therefore move, and it's calculated without spin–orbit coupling."]}, "run_times": ["structure search with the learned potential PET-MAD and D3 (204 atoms): 250 s on 16 vCPUs (Intel Xeon).", "r²SCAN+rVV10 relaxation of a slab in our DFT code, 3 runs (72 to 204 atoms): 115 to 1,022 s each on 16 vCPUs (Intel Xeon).", "r²SCAN+rVV10 single point of a slab in our DFT code (204 atoms): 633 s on 60 vCPUs (AMD EPYC).", "r²SCAN+rVV10 single point of a slab in our DFT code, 2 runs (72 to 132 atoms): 481 to 595 s each on 16 vCPUs (Intel Xeon)."]}